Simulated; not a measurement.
{"formula": "BaPdHfSe3", "space_group": "Cmcm", "property": "effective masses", "method": {"name": "r²SCAN without spin–orbit coupling or phonons, as the bare bands' conductivity masses, averaged over each edge's carriers at 300 K", "program": "The DFT code and BoltzTraP2 26.3.1"}, "notes": ["A carrier's mass is the harmonic mean over directions.", "The distance to the next band is the least at one k-point, among the states within 0.1 eV of the edge.", "Coordinates of k are in the reciprocal axes of the conventional cell."], "caution": "Some of these results are doubtful; see the notes after them.", "structure": {"cell": {"a": 4.011, "b": 14.12, "c": 10.19}, "sites": [["Ba", "4c", 0, 0.2482, 0.25], ["Pd", "4c", 0, 0.5396, 0.25], ["Hf", "4a", 0, 0, 0], ["Se", "4c", 0, 0.9271, 0.25], ["Se", "8f", 0, 0.369, 0.5388]], "relaxed_in": "r²SCAN", "starting_structure": "a calculated one from the Alexandria database"}, "values": {"electron_mass_mₑ": 0.57, "electron_masses_by_direction_mₑ": {"along a": 0.23, "along c": 1.1, "along b": 6.6}, "electron_density_of_states_mass_mₑ": 1.3, "effective_density_of_conduction_states_at_300_K_per_cm3": 3.7e+19, "conduction_bottom_at": "Γ", "distance_to_the_next_conduction_band_eV": 0.0, "hole_mass_mₑ": 0.61, "hole_masses_by_direction_mₑ": {"along a": 0.26, "along c": 0.88, "along b": 49}, "hole_density_of_states_mass_mₑ": 1.5, "effective_density_of_valence_states_at_300_K_per_cm3": 4.4e+19, "valence_top_at": "Γ", "distance_to_the_next_valence_band_eV": 0.26}, "ground_state": {"method": "r²SCAN", "program": "dft", "energy_above_hull_meV_per_atom": 98, "magnetic_order": "none"}, "notes_on_the_results": {"notes": ["HSE06 puts the conduction bottom at zone-boundary point k = (0, 1, 0), so the electrons' masses may differ from these.", "The gap of these bands, 0.11 eV, is well under HSE06's with spin–orbit coupling, 0.45, so a light band's mass is probably too light.", "The remaining notes are on the crystal's structure and ground state.", "In r²SCAN, a gap as narrow as this crystal's is often half the real one, or less."], "on_the_method": {"known_error": "These bands' gap is far from HSE06's, which our tests don't cover, and a light band's mass can then be off by a factor of two or more."}}, "run_times": {"this_property": ["r²SCAN single point with band energies (12 atoms, 96 k-points, bands at 42 k-points): 36 s on 4 vCPUs (Intel Xeon).", "r²SCAN single point with band energies, 5 runs (12 atoms, 96 k-points): from 14 s (bands at 121 k-points) to 36 s (bands at 320 k-points) on 16 vCPUs (Intel Xeon), summing to 2.1 min.", "BoltzTraP2, band interpolation and Boltzmann transport (12 atoms, 4 bands, 640 irreducible k-points): 10 s on 4 vCPUs (Intel Xeon).", "Together these used 36 vCPU-minutes."]}}